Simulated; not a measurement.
{"formula": "CePd2As2", "space_group": "I4/mmm", "property": "Bader charges", "method": {"name": "r²SCAN, with Bader's analysis of the density", "program": "our DFT code", "known_error": "In our tests on over 100 crystals, our DFT code's and VASP's mean charges of an element differed by 0.01 e in the median, and by about 0.3 e at most, in perchlorates, where our DFT code's match a calculation with all the electrons."}, "notes": ["A Bader charge is not an oxidation state: in a salt it's usually smaller, and in an alloy it also counts how the atoms share the space.", "Our own script averages the atoms' charges, and gives any maximum of the density on a bond between two like atoms of a non-metal or metalloid to those atoms.", "Electrons between the atoms, as in an electride, count as an atom's unless the density has a maximum there.", "The remaining notes are on the crystal's structure and ground state.", "A real form can lie above another if it is made at high pressure or temperature. DFT can also misrank two forms, as r²SCAN puts rutile above anatase, and hcp Co above bcc.", "r²SCAN leaves the 4f electron of trivalent Ce at the Fermi level, which can make an insulator a metal. A partly filled 4f shell has several states in r²SCAN, and a calculation can end in one that is up to 0.1 eV per atom above the lowest.", "r²SCAN can give a metal moments that are too large, or that the real one lacks, and can choose the wrong order."], "caution": "The crystal's structure or ground state is in some doubt; see the notes after the results.", "structure": {"cell": {"a": 4.273, "c": 10.521}, "sites": [["Ce", "2a", 0, 0, 0], ["Pd", "4d", 0, 0.5, 0.25], ["As", "4e", 0, 0, 0.3812]], "relaxed_in": "r²SCAN", "starting_structure": "a calculated one from the Materials Project"}, "values": {"mean_charges_e": {"Ce": 1.6, "Pd": -0.33, "As": -0.47}, "mean_basin_volumes_Å3": {"Ce": 21.0, "Pd": 18.1, "As": 19.4}}, "ground_state": {"method": "r²SCAN", "program": "our DFT code", "energy_above_hull_meV_per_atom": 28, "magnetic_order": "ferromagnetic", "kind_of_order_is_decided_in_this_method": false}, "notes_on_the_results": {"notes": ["The remaining notes are on the crystal's structure and ground state.", "Another structure of this formula, one built by analogy with a form of CeNi₂As₂, in space group P4/nmm, lies 24 meV per atom below the crystal.", "The magnetic order is undecided, since the lowest states are too close to rank with confidence.", "The magnetic order is in doubt, since the runs that ranked the orders may have filled the orbitals differently."]}, "run_times": {"this_property": ["Our DFT code, r²SCAN single point with Bader charges (5 atoms, 864 k-points, spin-polarised): 89 s on 4 vCPUs (AMD EPYC)."]}}